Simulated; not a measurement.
{"series": "Exchange of NMe2 in ZrCp(NMe2)3 with a co-reactant, in the gas", "what_changes": "the co-reactant", "about": "These values are gathered from the members' own records, and the series may have further members that aren't given here. A pair of members is compared in the methods that have both. The methods disagree on it if two put it in opposite orders, each by more than any stated margin, and it's otherwise too close to tell if one is within that margin. Signs are counted likewise. A percentage is null where the mean size is within the margin. Agreement between methods doesn't show that they're right.", "quantities": [{"quantity": "the reaction's enthalpy at 298 K, in kJ/mol", "methods_and_checks": ["Single points, in Gaussian bases, on PBE0-D3(BJ) structures, with shared vibrational and spin–orbit terms. CCSD(T) is in a triple-zeta basis, with MP2's correction to quadruple zeta. A member may never have been made. The check that follows covers only the members that are marked as within it. On 30 measured exchange enthalpies (nearly all the mean, per ligand, of replacing all of a centre's halides, methyls or hydrides with HF or water), ωB97M-V is off by a mean of 5 kJ/mol (11%), and passes the marks that were set beforehand."], "members": [{"member": "HF, which leaves F on the centre and gives H–NMe2", "ωB97M-V": -121.6, "PBE0-D3(BJ)": -116.0, "r²SCAN-D4": -124.7, "ωB97M(2)": -117.8, "CCSD(T)": -109.2}, {"member": "NH3, which leaves NH2 on the centre and gives H–NMe2", "ωB97M-V": 0.6, "PBE0-D3(BJ)": 3.7, "r²SCAN-D4": 2.9, "ωB97M(2)": 3.2, "CCSD(T)": 5.0}, {"member": "H2O, which leaves OH on the centre and gives H–NMe2", "ωB97M-V": -62.4, "PBE0-D3(BJ)": -57.3, "r²SCAN-D4": -62.2, "ωB97M(2)": -59.3, "CCSD(T)": -53.9}], "agreement": {"margin": 4.0, "all methods": {"on_each_member's_sign": {"agree": 2, "disagree": 0, "too_close_to_tell": 1}, "on_each_pair's_order": {"agree": 3, "disagree": 0}}, "PBE0-D3(BJ) against ωB97M-V": {"on_each_member's_sign": {"agree": 2, "disagree": 0, "too_close_to_tell": 1}, "on_each_pair's_order": {"agree": 3, "disagree": 0}, "mean_difference": 4.6, "mean_absolute_difference_as_percent_of_the_mean_size": 7.5, "mean_absolute_difference_in_changes_between_members_as_percent_of_their_mean_size": 2.0}, "r²SCAN-D4 against ωB97M-V": {"on_each_member's_sign": {"agree": 2, "disagree": 0, "too_close_to_tell": 1}, "on_each_pair's_order": {"agree": 3, "disagree": 0}, "mean_difference": -0.2, "mean_absolute_difference_as_percent_of_the_mean_size": 3.0, "mean_absolute_difference_in_changes_between_members_as_percent_of_their_mean_size": 4.4}, "ωB97M(2) against ωB97M-V": {"on_each_member's_sign": {"agree": 2, "disagree": 0, "too_close_to_tell": 1}, "on_each_pair's_order": {"agree": 3, "disagree": 0}, "mean_difference": 3.17, "mean_absolute_difference_as_percent_of_the_mean_size": 5.1, "mean_absolute_difference_in_changes_between_members_as_percent_of_their_mean_size": 1.0}, "CCSD(T) against ωB97M-V": {"on_each_member's_sign": {"agree": 2, "disagree": 0, "too_close_to_tell": 1}, "on_each_pair's_order": {"agree": 3, "disagree": 0}, "mean_difference": 8.43, "mean_absolute_difference_as_percent_of_the_mean_size": 13.7, "mean_absolute_difference_in_changes_between_members_as_percent_of_their_mean_size": 6.5}}}, {"quantity": "the saddle point's enthalpy over the separate reactants at 298 K, in kJ/mol", "methods_and_checks": ["Single points, in Gaussian bases, on PBE0-D3(BJ) structures, with shared vibrational and spin–orbit terms. CCSD(T) is in a triple-zeta basis, with MP2's correction to quadruple zeta. A member may never have been made. The check that follows covers only the members that are marked as within it. A check on 9 measured activation energies (of β-hydride elimination from alkyls of B, Al and Ga, and of the decay of SiH4, Si2H6 and GeH4) missed its marks, as only 5 gave a saddle in PBE0. With ωB97M-V added for such saddles, 9 of the same cases give one, and ωB97M-V is off by a mean of 10 kJ/mol (6.3%), and most on Si2H6, whose saddle lies under its products. Its changes between like molecules are 83% off, and too few are clear for a verdict. Any complex of the two reactants isn't calculated here. Where a Lewis acid meets a base such as NH3 or H2O, the barrier from their complex can be higher by 100 kJ/mol or more."], "members": [{"member": "HF, which leaves F on the centre and gives H–NMe2", "note": "The saddle lies below the separate reactants, which first bind to each other.", "ωB97M-V": -54.7, "PBE0-D3(BJ)": -56.9, "r²SCAN-D4": -63.3, "ωB97M(2)": -52.9, "CCSD(T)": -50.5}, {"member": "NH3, which leaves NH2 on the centre and gives H–NMe2", "ωB97M-V": 22.8, "PBE0-D3(BJ)": 19.0, "r²SCAN-D4": 16.5, "ωB97M(2)": 24.6, "CCSD(T)": 22.4}, {"member": "H2O, which leaves OH on the centre and gives H–NMe2", "note": "The saddle lies below the separate reactants, which first bind to each other.", "ωB97M-V": -11.6, "PBE0-D3(BJ)": -9.7, "r²SCAN-D4": -17.1, "ωB97M(2)": -9.2, "CCSD(T)": -9.7}], "agreement": {"margin": 4.0, "all methods": {"on_each_member's_sign": {"agree": 3, "disagree": 0}, "on_each_pair's_order": {"agree": 3, "disagree": 0}}, "PBE0-D3(BJ) against ωB97M-V": {"on_each_member's_sign": {"agree": 3, "disagree": 0}, "on_each_pair's_order": {"agree": 3, "disagree": 0}, "mean_difference": -1.37, "mean_absolute_difference_as_percent_of_the_mean_size": 8.9, "mean_absolute_difference_in_changes_between_members_as_percent_of_their_mean_size": 7.4}, "r²SCAN-D4 against ωB97M-V": {"on_each_member's_sign": {"agree": 3, "disagree": 0}, "on_each_pair's_order": {"agree": 3, "disagree": 0}, "mean_difference": -6.8, "mean_absolute_difference_as_percent_of_the_mean_size": 22.9, "mean_absolute_difference_in_changes_between_members_as_percent_of_their_mean_size": 4.0}, "ωB97M(2) against ωB97M-V": {"on_each_member's_sign": {"agree": 3, "disagree": 0}, "on_each_pair's_order": {"agree": 3, "disagree": 0}, "mean_difference": 2.0, "mean_absolute_difference_as_percent_of_the_mean_size": 6.7, "mean_absolute_difference_in_changes_between_members_as_percent_of_their_mean_size": 0.8}, "CCSD(T) against ωB97M-V": {"on_each_member's_sign": {"agree": 3, "disagree": 0}, "on_each_pair's_order": {"agree": 3, "disagree": 0}, "mean_difference": 1.9, "mean_absolute_difference_as_percent_of_the_mean_size": 7.3, "mean_absolute_difference_in_changes_between_members_as_percent_of_their_mean_size": 5.9}}}]}